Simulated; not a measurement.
{"formula": "RuPd2In3", "space_group": "P4/mmm", "property": "orbital make-up of the electronic states", "method": {"name": "r²SCAN, with Löwdin's projections of the states", "program": "our DFT code", "known_error": "In our tests on 61 crystals, our DFT code and VASP agreed within 0.05 eV on a centre and 1 point on a share nine times in ten, but another choice of orbitals often changes a share by 10 to 60% of itself, and typically moves a centre by 0.1 eV, or by 0.3 for an early metal's d and 0.7 for a metal's p."}, "notes": ["Our DFT code projects the states on free atoms' orbitals, made orthogonal by Löwdin's method, and our own script averages over energy, so counts and shares are approximate.", "A shell's centre is the mean energy of the middle 80% of its filled states, over all its element's atoms, and its marks are the means around their 10% and 90% points. Its count includes its share of the bonds, so a formally empty shell has one too.", "Energies are from the Fermi level, and states are counted down to −12 eV, or −17 for In 5s and In 5p. A shell may have gaps between its marks, so its centre is a mean and needn't be a level. Weight in a distant band can pull a mark far out, and the centre too.", "Densities of states are of both spins, and are converged to about 5%, except beside narrow peaks and in dips. Those at the Fermi level are averaged over about 0.1 eV, so beside a steep edge they take in its tail.", "The rest of the states lies in shells that aren't named, such as most elements' outer s, or in no orbital, as between the atoms. Most metals' empty p shells aren't projected on, so their neighbours' counts and shares take in part of that weight.", "These states are calculated without spin–orbit coupling, which would split In 5p."], "values": {"filled_shells": {"Ru 4d": {"electrons_per_atom": 7.6, "centre_eV": -1.77, "lower_mark_eV": -4.2, "upper_mark_eV": -0.5}, "Pd 4d": {"electrons_per_atom": 9.4, "centre_eV": -3.32, "lower_mark_eV": -4.9, "upper_mark_eV": -1.9}, "In 5s": {"electrons_per_atom": 1.0, "centre_eV": -6.76, "lower_mark_eV": -9.0, "upper_mark_eV": -3.3}, "In 5p": {"electrons_per_atom": 2.0, "centre_eV": -3.87, "lower_mark_eV": -7.6, "upper_mark_eV": -0.8}}, "states_at_the_fermi_level_per_eV_per_atom": 0.34, "mean_states_per_eV_per_atom_in_ranges_from_the_fermi_level": {"−1.5 to 0 eV": 0.67, "−0.3 to 0 eV": 0.42, "0 to 0.3 eV": 0.32, "0 to 1.5 eV": 0.33}, "shares_at_the_fermi_level_percent": {"In 5p": 34, "Ru 4d": 31, "Pd 4d": 21, "In 5s": 6, "the rest": 8}, "states_at_the_fermi_level_per_eV_per_atom_of_its_element": {"Ru 4d": 0.63, "Pd 4d": 0.21, "In 5s": 0.041, "In 5p": 0.23}}, "structure": {"cell": {"a": 3.207, "c": 9.959}, "sites": [["Ru", "1a", 0, 0, 0], ["Pd", "2g", 0, 0, 0.3293], ["In", "1d", 0.5, 0.5, 0.5], ["In", "2h", 0.5, 0.5, 0.159]], "relaxed_in": "r²SCAN", "starting_structure": "a calculated one from the Alexandria database"}, "ground_state": {"method": "r²SCAN", "program": "our DFT code", "energy_above_hull_meV_per_atom": 71, "magnetic_order": "none"}, "notes_on_the_results": {"notes": ["Within 1.5 eV of the Fermi level the density of states, per eV and atom and averaged over about 0.1 eV, is highest (1.17) at −1.00 eV. It stays above half of that from −1.28 to −0.43 eV. Within 1.5 eV of the Fermi level it is lowest (0.26) at +0.70 eV."]}, "run_times": {"this_property": ["Our DFT code, r²SCAN single point with density of states (6 atoms, 484 k-points, 2,800-point k-mesh for the density of states): 49 s on 4 vCPUs (Intel Xeon)."]}}